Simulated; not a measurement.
{"material": "I4/mcm Mo₅Ge₃(100) on P6₃/mmc Zr(10-10)", "family": "joints between two conductors", "design": {"substrate": "Zr", "film": "Mo5Ge3", "fit": 1}, "method": "One abrupt interface between two stoichiometric slabs in vacuum, at 0 K, with the film strained to the substrate. Indices are on the axes of each space group's standard setting. Each crystal was relaxed beforehand in r²SCAN+rVV10 in VASP. The learned potential PET-MAD ranked its faces and endings, and with D3 chose the arrangement, and but for magnetic metals and some other magnets set the film's thinning and inner displacements and each slab's far face, which DFT holds as they are. r²SCAN+rVV10 in our DFT code (PAW, 480 eV, dipole correction) relaxed up to 6 Å on each side of the interface, and the same atoms of each slab alone, for up to three pairs of endings. The values are those of the pair with the highest work of separation less the cost of its two cuts, which is the potential's less what the bare slabs gain in DFT.", "check_against_measurements": {"summary": "The works were compared with published values for 30 pairs. The 6 pairs of solid elements, whose values rest on estimated surface energies, were 0.27 J/m² off (root mean square), but the 24 of a metal on a carbide, nitride or boride, mostly measured as liquid drops and then raised by 28% (the median by which the solid metals' calculated surface energies exceed their liquids' measured surface tensions), were 1.3 J/m² too high on average, and their differences hardly beat predicting none (1.15 against 1.26 J/m²). The work functions of 41 faces, nearly all of elements, were 0.31 eV off, and 0.11 eV too low on average. Works between other compounds, and the distance, are unchecked. About a fifth of the library was added after this comparison: most of its magnets, ordered alloys and semimetals, every crystal of over 24 atoms, and those with Pr, Nd or a noble gas.", "properties": {"work of separation": {"bar": "missed, with an error in a change of 1.18 J/m², against a bar of 0.45 and 1.44 for predicting no change", "least_change_taken_as_resolved": "1.45 J/m²"}, "contact potential": {"bar": "missed, with an error in a change of 0.41 eV, against a bar of 0.30 and 0.82 for predicting no change", "least_change_taken_as_resolved": "0.45 eV"}}}, "warnings": ["Nothing tests how far the two crystals would react in time, or whether this interface could be grown. Other faces, endings or oxygen contents can give very different values."], "caution": "Some of these results are doubtful; see the notes after them.", "substrate": {"formula": "Zr", "space_group": "P6_3/mmc", "lattice_lengths_A": [3.236, 3.236, 5.14], "face": "(10-10)", "cells_in_the_ending": 1, "outer_planes_before_relaxing": "Zr, Zr at 0.9 Å, Zr at 2.8 Å", "bare_work_function_eV": 3.81}, "film": {"formula": "Mo5Ge3", "space_group": "I4/mcm", "lattice_lengths_A": [9.832, 9.832, 4.953], "face": "(100)", "cells_in_the_ending": 1, "outer_planes_before_relaxing": "Mo₂, Ge₂ at 1.0 Å, Mo₂ at 1.9 Å, Mo₂Ge₂ at 2.7 Å", "on_the_relaxed_bare_face": "each element's outermost atom lies at a depth of 0.0 Å for Mo and 0.4 Å for Ge", "note": "The lattice lengths are the unstrained crystal's, and the bare levels the strained film's.", "bare_work_function_eV": 4.02}, "fit": "1 cell of Mo₅Ge₃(100) on 3 of Zr(10-10), with [001] along [0001], in 49.9 Å² and 78 atoms; the film is strained by +3.8% and −1.2% in the plane and −0.5% along its normal", "values": {"work_of_separation_J_per_m2": 3.55, "shortest_distance_across_A": 2.6, "contact_potential_eV": 0.21}, "standard_errors": {}, "definitions": {"work_of_separation_J_per_m2": "The energy to part the interface into two relaxed slabs, with the film still strained.", "shortest_distance_across_A": "The shortest distance between an atom of the substrate and one of the film.", "contact_potential_eV": "The film's work function less the substrate's, on the bare faces that join."}, "search": ["the learned potential PET-MAD, with D3's dispersion, relaxed 32 placings, and has a work of separation of 3.94 J/m² for this one", "Zr ends, before relaxing and in one cell of its face, in Zr, Zr at 0.9 Å, Zr at 2.8 Å", "Mo₅Ge₃ ends, before relaxing and in one cell of its face, in Mo₂, Ge₂ at 1.0 Å, Mo₂ at 1.9 Å, Mo₂Ge₂ at 2.7 Å"], "other_endings": [], "bonding": "shortest distance across 2.60 Å (Ge–Zr, the film's atom first); contacts within 1.17 times their covalent radii and 0.7 Å of both atoms' shortest: Ge–Zr 16.0 per nm² at 2.60–2.85 Å, Mo–Zr 24.0 per nm² at 2.82–3.59 Å", "structure": {"cell_A": [[0.0, 5.14, 0.0], [-9.709, 0.0, 0.0], [0.0, 0.0, 40.32]], "symbols": "Zr Zr Zr Zr Zr Zr Zr Zr Zr Zr Zr Zr Zr Zr Zr Zr Zr Zr Zr Zr Zr Zr Zr Zr Zr Zr Zr Zr Zr Zr Mo Mo Ge Ge Mo Mo Mo Mo Ge Ge Mo Mo Ge Ge Mo Mo Mo Mo Ge Ge Mo Mo Mo Mo Ge Ge Mo Mo Ge Ge Mo Mo Mo Mo Ge Ge Mo Mo Mo Mo Ge Ge Mo Mo Ge Ge Mo Mo", "substrate_atoms": 30, "positions_from_the_learned_potential_A": [[-3.25, 3.86, 6.5], [-4.87, 1.29, 7.39], [-4.86, 3.86, 9.19], [-6.48, 1.29, 10.1], [-3.24, 3.86, 11.95], [-4.85, 1.28, 12.89], [-4.83, 3.92, 14.58], [-6.48, 1.97, 15.69], [-3.91, 3.17, 17.46], [-6.45, 5.07, 17.41], [-0.02, 3.86, 6.5], [-1.63, 1.29, 7.39], [-1.63, 3.86, 9.19], [-3.24, 1.29, 10.1], [-0.0, 3.86, 11.95], [-1.62, 1.28, 12.89], [-1.59, 3.5, 15.25], [-3.48, 0.89, 15.66], [-1.31, 3.21, 19.59], [-1.79, 0.66, 17.88], [-6.49, 3.86, 6.5], [-8.1, 1.29, 7.39], [-8.1, 3.86, 9.19], [-0.01, 1.29, 10.1], [-6.47, 3.86, 11.95], [-8.09, 1.28, 12.89], [-8.16, 3.92, 14.65], [-9.47, 0.94, 15.77], [-8.85, 3.2, 17.61], [-9.13, 0.63, 19.52], [-5.95, 0.49, 33.82], [-4.51, 3.06, 33.82], [-7.05, 3.05, 33.35], [-3.42, 0.48, 33.35], [-2.63, 3.05, 32.23], [-7.84, 0.48, 32.23], [-5.23, 1.78, 31.59], [-5.23, 4.34, 31.59], [-0.37, 1.77, 31.77], [-0.38, 4.34, 31.76], [-7.86, 3.06, 30.86], [-2.61, 0.49, 30.86], [-3.59, 3.06, 29.91], [-6.87, 0.48, 29.91], [-1.06, 3.05, 29.4], [-9.4, 0.49, 29.4], [-4.49, 0.49, 28.94], [-5.97, 3.05, 28.94], [-2.02, 0.49, 28.35], [-8.44, 3.05, 28.35], [-7.47, 0.5, 27.46], [-3.0, 3.05, 27.46], [-0.38, 4.34, 26.72], [-0.37, 1.78, 26.7], [-5.24, 4.34, 26.72], [-5.24, 1.77, 26.7], [-3.0, 0.48, 25.95], [-7.47, 3.06, 25.95], [-8.44, 0.48, 25.07], [-2.02, 3.06, 25.07], [-5.95, 0.46, 24.5], [-4.51, 3.05, 24.49], [-9.36, 3.07, 24.06], [-1.11, 0.5, 24.07], [-6.89, 3.04, 23.49], [-3.58, 0.48, 23.5], [-2.64, 3.06, 22.55], [-7.82, 0.49, 22.55], [-5.27, 1.7, 21.91], [-5.2, 4.27, 21.91], [-0.37, 1.82, 21.85], [-0.36, 4.4, 21.86], [-7.92, 3.1, 21.1], [-2.55, 0.52, 21.13], [-3.83, 2.92, 20.17], [-6.63, 0.34, 20.15], [-4.21, 0.36, 19.27], [-6.25, 2.89, 19.25]], "relaxed_positions_A": [[-3.25, 3.86, 6.5], [-4.87, 1.29, 7.39], [-4.86, 3.86, 9.19], [-6.48, 1.29, 10.1], [-3.24, 3.86, 11.95], [-4.85, 1.28, 12.89], [-4.86, 3.93, 14.57], [-6.51, 2.03, 15.74], [-3.96, 3.18, 17.48], [-6.47, 5.12, 17.41], [-0.02, 3.86, 6.5], [-1.63, 1.29, 7.39], [-1.63, 3.86, 9.19], [-3.24, 1.29, 10.1], [0.0, 3.86, 11.95], [-1.62, 1.28, 12.89], [-1.64, 3.43, 15.35], [-3.57, 0.89, 15.72], [-1.29, 3.2, 19.6], [-1.79, 0.65, 17.81], [-6.49, 3.86, 6.5], [-8.1, 1.29, 7.39], [-8.1, 3.86, 9.19], [-0.01, 1.29, 10.1], [-6.47, 3.86, 11.95], [-8.09, 1.28, 12.89], [-8.19, 3.94, 14.67], [-9.44, 0.99, 15.76], [-8.88, 3.21, 17.62], [-9.17, 0.62, 19.55], [-5.95, 0.49, 33.85], [-4.51, 3.07, 33.86], [-7.04, 3.06, 33.38], [-3.41, 0.49, 33.39], [-2.63, 3.06, 32.26], [-7.83, 0.49, 32.26], [-5.23, 1.78, 31.63], [-5.23, 4.35, 31.63], [-0.37, 1.78, 31.8], [-0.38, 4.35, 31.79], [-7.85, 3.06, 30.9], [-2.61, 0.5, 30.9], [-3.59, 3.07, 29.95], [-6.87, 0.49, 29.95], [-1.06, 3.06, 29.43], [-9.4, 0.5, 29.44], [-4.49, 0.5, 28.97], [-5.97, 3.06, 28.97], [-2.02, 0.5, 28.38], [-8.44, 3.06, 28.38], [-7.46, 0.5, 27.5], [-3.0, 3.05, 27.5], [-0.37, 4.35, 26.75], [-0.37, 1.78, 26.74], [-5.23, 4.35, 26.75], [-5.23, 1.78, 26.74], [-3.0, 0.49, 25.99], [-7.46, 3.07, 25.99], [-8.44, 0.49, 25.11], [-2.02, 3.07, 25.11], [-5.94, 0.49, 24.53], [-4.52, 3.06, 24.53], [-9.35, 3.08, 24.13], [-1.11, 0.51, 24.13], [-6.89, 3.06, 23.49], [-3.58, 0.48, 23.5], [-2.61, 3.07, 22.59], [-7.83, 0.5, 22.58], [-5.25, 1.74, 21.94], [-5.22, 4.32, 21.93], [-0.36, 1.82, 21.88], [-0.36, 4.4, 21.89], [-7.89, 3.08, 21.08], [-2.54, 0.53, 21.11], [-3.81, 2.98, 20.2], [-6.65, 0.41, 20.17], [-4.19, 0.41, 19.29], [-6.25, 2.95, 19.26]], "largest_force_eV_per_A": 0.054}, "notes_on_the_results": {"warnings": ["The joined cell has rearranged, moving an atom of Zr in Zr by 2.5 Å, and another search could end elsewhere.", "In the joined cell, through much of the slab of Zr, some distances between neighbours have changed by about 0.6 Å beyond any strain, so it may no longer have the structure that is named."]}, "run_times": ["structure search with the learned potential PET-MAD and D3 (78 atoms): 239 s on 16 vCPUs (AMD EPYC).", "r²SCAN+rVV10 relaxation of a slab in our DFT code, 3 runs (30 to 78 atoms): 48 to 257 s each on 16 vCPUs (AMD EPYC).", "r²SCAN+rVV10 single point of a slab in our DFT code, 3 runs (30 to 78 atoms): 40 to 141 s each on 16 vCPUs (AMD EPYC, Intel Xeon)."]}